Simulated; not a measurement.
{"formula": "Ni3Ga2Al2", "space_group": "R-3m", "property": "plasma frequency and Fermi velocity", "method": {"name": "r²SCAN", "program": "The DFT code and BoltzTraP2 26.3.1", "known_error": "In our tests on 28 metals, its plasma frequencies missed the measured ones by 13% in the median and were mostly too high, most of all in the magnets Fe and FeSn, at 1.7 and 2.6 times the measured."}, "notes": ["BoltzTraP2 interpolated the bands from 663 irreducible k-points. The sums over the Fermi surface are at 300 K, without spin–orbit coupling. The plasma frequency is Drude's, unscreened. All electrons are taken to have one mean free path λ, which isn't calculated. Correlations that make electrons heavier are left out."], "structure": {"cell": {"a": 4.031, "c": 19.341}, "sites": [["Ni", "3a", 0, 0, 0], ["Ni", "6c", 0, 0, 0.2538], ["Ga", "6c", 0, 0, 0.1292], ["Al", "6c", 0, 0, 0.3793]], "relaxed_in": "r²SCAN", "starting_structure": "a calculated one from the Alexandria database"}, "values": {"plasma_frequency_eV": 5.79, "rms_fermi_velocity_1e5_m_per_s": 6.46, "resistivity_times_mean_free_path_1e-16_ohm_m2": 10.9, "lowest_plasma_frequency_eV": 5.26, "highest_plasma_frequency_eV": 6.04, "resistivity_times_mean_free_path_along_best_axis_1e-16_ohm_m2": 10.4, "resistivity_times_mean_free_path_along_worst_axis_1e-16_ohm_m2": 11.9}, "ground_state": {"method": "r²SCAN", "program": "dft", "energy_above_hull_meV_per_atom": 35, "magnetic_order": "none"}, "notes_on_the_results": {"notes": ["The plasma frequency is 6.04 eV in the ab plane and 5.26 along c, with a root mean square of 5.79. On their own k-mesh, these sums have 0.40 states per eV and atom at the Fermi level.", "The resistivity times λ is 10.4 × 10⁻¹⁶ Ω m² in the ab plane and 11.9 along c, with a harmonic mean of 10.9."]}, "run_times": {"this_property": ["r²SCAN single point with band energies, 2 runs (7 atoms, 500 k-points): 12 s (bands at 98 k-points) and 13 s (bands at 264 k-points) on 4 vCPUs (AMD EPYC).", "r²SCAN single point with band energies, 3 runs (7 atoms, 500 k-points): from 7 s (bands at 663 k-points) to 11 s (bands at 320 k-points) on 16 vCPUs (AMD EPYC), summing to 27 s.", "BoltzTraP2, band interpolation and Boltzmann transport, 3 runs (7 atoms, 5 bands): from 19 s (264 irreducible k-points) to 21 s (98 irreducible k-points) on 4 vCPUs (AMD EPYC), summing to 59 s.", "Together these used 13 vCPU-minutes."]}}